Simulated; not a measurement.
{"title": "Ligand exchange on a hydrogen-ended face, on Si(111), with one H on each top Si atom: MoO₂Cl₂ binds at Si–H and loses Cl as HCl", "sort": "ligand exchange on a hydrogen-ended face", "process": "Steps of this sort occur in a precursor's half-cycle of atomic layer deposition. These molecules and this surface are one of many combinations that were calculated for comparison, and need not be a working process.", "equation": "Si–H* + MoO₂Cl₂ → Si–MoO₂Cl* + HCl", "notation": "A star marks what is bound to the surface.", "surface": "Si(111), with one H on each top Si atom", "molecules": ["MoO₂Cl₂, dichlorodioxomolybdenum", "HCl, hydrogen chloride"], "series": [{"series": "on several surfaces: MoO₂Cl₂ binds at X–H and loses Cl as HCl", "what_changes": "the surface", "here": "Si(111), with one H on each top Si atom"}], "method": {"slab": "The slab was cut from the bulk crystal, with 3 bilayers and an H-capped back. The lowest bilayer and its H are held. The cell has r²SCAN+rVV10's own lattice constants. For this record DFT relaxed all but the 27 held atoms of the slab's 72 (Si₅₄H₁₈), in a periodic cell of 11.53 by 11.53 Å at 120° (1.15 nm²) that is 27.5 Å high.", "dft": "Plane-wave PAW DFT in our DFT code, with a cutoff of 540 eV (around which the plane waves fade out), a 2×2 mesh of k-points shifted from Γ by 0.5 and 0.5 of a step, Gaussian smearing of 0.01 eV and a dipole correction. Each gas is one molecule in a box, at the same cutoff. Structures were converged on r²SCAN+rVV10's own forces, to 0.03 eV/Å unless a doubt says otherwise, by our optimiser, in which a learned potential only chooses the next point. Each energy is then a single point with a search for lower electronic states, magnetic ones included. The values in HSE06-D3(BJ), rev-vdW-DF2 and RPBE are such single points on r²SCAN+rVV10's structures, and not those methods' own minima or saddles. RPBE has no dispersion term, so can put a state that dispersion binds, as it does a large adsorbed molecule, far too high.", "search": "Paths were searched with the potential PET-MAD (PET-MAD-S 1.6, learned from r²SCAN without spin), with D3(BJ) added. From 2 choices of reacting atoms it relaxed 205 poses with the bonds half made, tried to climb from 17 of them to saddles, and drove the bonds from 20 other starts, and found 37 paths, repeats included. A second learned potential made 128 further searches for saddles and relaxed 200 poses of the adsorbed gas. The path that is given began as the second potential's proposal. 6 of the lowest paths were then tried in DFT. The record gives one that runs downhill from the gas if there is one, and otherwise the lowest, preferring those without side reactions. Each saddle has a negative curvature in DFT, and was followed down on both sides. A lower path, or another reaction altogether, may exist. Any barrier between the gas and the path's start wasn't searched for in DFT.", "clusters": "A value “on a cluster” is the slab's in HSE06-D3(BJ), plus the named method's less HSE06-D3(BJ)'s on H10Cl2MoO2Si4, which is cut from each structure around the reacting atoms, with H on its 9 cut bonds. A gas is its own cluster. Those runs are our DFT code's, all-electron and scalar-relativistic, with the functionals in x2c-TZVPPall with added diffuse functions, and with no counterpoise correction. CCSD(T) is on restricted Hartree–Fock orbitals, with a frozen core and frozen natural orbitals, in x2c-TZVPPall, and MP2 adds the step to x2c-QZVPPall with diffuse functions, without extrapolating. Whatever the cluster leaves out, such as most of a molecule's binding by dispersion, stays the hybrid's. As a test of the cut, the change from r²SCAN+rVV10 to HSE06-D3(BJ) in the barrier differs by 0.05 eV between cluster and slab, or 4% of that value.", "zero_point_terms": "They are harmonic, from the vibrations of 10 atoms at and around the reacting bonds, with all the others held. Each is for r²SCAN+rVV10's own states, and needn't suit a method whose value is between others.", "warnings": "The optimiser's points go through the program's interface for dynamics, which can warn of a trajectory's energy whenever the search jumps to an unrelated structure. A real change of electronic state at a given structure shows against its single point, and is then listed as a doubt."}, "known_errors": ["This sort of step hasn't been checked against measurements. Where 17 of our saddles' energies from the gas were set against experiments, mostly for small molecules on silicon and metals, r²SCAN+rVV10 was off by 0.38 eV on average (70% of their mean size), and too low in 16. On the same structures the error was 0.30 eV (55%) in rev-vdW-DF2, 0.28 eV (51%) in RPBE.", "In 97 random steps of this kind, searched with one potential, a second search with twice the tries found a path more than 0.1 eV lower, or one with no barrier, in 16, where barriers averaged 0.9 eV. Three slower ones hadn't ended, and neither search can find a mechanism that wasn't among its routes.", "On our structures, mostly of non-metals, VASP's single points repeated 133 of r²SCAN+rVV10's barriers to 0.008 eV on average (1% of their mean size), and 159 reaction energies to 0.012 eV (1%). A finer k-mesh moved such values by under 0.01 eV on average (under 1%), and by 0.17 eV at most.", "Energies are electronic ones, extrapolated to no smearing, with no zero-point, thermal or entropy terms and no spin–orbit coupling. They hold for this slab and coverage, and the slab's size wasn't varied for this case."], "reacting_bonds": {"site_and_mechanism": "at a SiH bonded to three Si, with that group's own hydrogen", "bonds_to_form": ["H67–Cl76", "Mo73–Si49"], "bonds_to_break": ["Si49–H67"], "bonds_free_to_break_or_stay": ["Mo73–Cl76"]}, "outcome": "One saddle was found on the path.", "values": [{"quantity": "barrier", "definition": "The energy of the saddle less that of the adsorbed complex. The path itself starts 0.05 eV above the latter, and no barrier between those two was calculated.", "eV": {"r²SCAN+rVV10": 1.45, "CCSD(T) on a cluster": 1.48, "HSE06-D3(BJ)": 1.39, "rev-vdW-DF2": 1.44, "RPBE": 1.84, "ωB97M-V on a cluster": 1.6}, "agreement": "The slab's 3 methods with dispersion span 0.06 eV, or 4% of r²SCAN+rVV10's value.", "zero_point_term_to_add_eV": {"r²SCAN+rVV10": -0.09}}, {"quantity": "saddle's energy from the gas", "definition": "The energy of the saddle less that of the reactants apart. It's negative where the saddle lies below the gas's level.", "eV": {"r²SCAN+rVV10": 1.16, "CCSD(T) on a cluster": null, "HSE06-D3(BJ)": 0.9, "rev-vdW-DF2": 1.15, "RPBE": 2.06, "ωB97M-V on a cluster": 1.16}, "agreement": "The slab's 3 methods with dispersion agree on the sign, and span 0.26 eV, or 22% of r²SCAN+rVV10's value. RPBE, without dispersion, has the same sign as r²SCAN+rVV10.", "zero_point_term_to_add_eV": {"r²SCAN+rVV10": -0.08}}, {"quantity": "reverse barrier", "definition": "The energy of the saddle less that of the path's end.", "eV": {"r²SCAN+rVV10": 0.72, "CCSD(T) on a cluster": 0.94, "HSE06-D3(BJ)": 0.87, "rev-vdW-DF2": 0.74, "RPBE": 0.96, "ωB97M-V on a cluster": 0.99}, "agreement": "The slab's 3 methods with dispersion span 0.15 eV, or 21% of r²SCAN+rVV10's value.", "zero_point_term_to_add_eV": {"r²SCAN+rVV10": -0.07}}, {"quantity": "largest rise", "definition": "Each method's own largest rise from one state to a later one, between the reactants and the products, among the states that it calculated. In r²SCAN+rVV10 it's from the adsorbed complex to the saddle.", "eV": {"r²SCAN+rVV10": 1.45, "CCSD(T) on a cluster": 1.48, "HSE06-D3(BJ)": 1.39, "rev-vdW-DF2": 1.44, "RPBE": 2.06, "ωB97M-V on a cluster": 1.6}, "agreement": "The slab's 3 methods with dispersion span 0.06 eV, or 4% of r²SCAN+rVV10's value.", "zero_point_term_to_add_eV": {"r²SCAN+rVV10": -0.09}}, {"quantity": "adsorption energy", "definition": "The energy of the adsorbed complex less that of the reactants apart. It's negative where the gas binds, before it reacts. Only places near the reacting sites were searched.", "eV": {"r²SCAN+rVV10": -0.3, "CCSD(T) on a cluster": null, "HSE06-D3(BJ)": -0.49, "rev-vdW-DF2": -0.29, "RPBE": 0.23, "ωB97M-V on a cluster": -0.44}, "agreement": "The slab's 3 methods with dispersion agree on the sign, and span 0.20 eV, or 67% of r²SCAN+rVV10's value. RPBE, without dispersion, has the opposite sign to r²SCAN+rVV10.", "zero_point_term_to_add_eV": {"r²SCAN+rVV10": 0.01}}, {"quantity": "reaction energy", "definition": "The energy of the products apart less that of the reactants apart. It's negative where the step releases energy. The surface after was relaxed from this path's end, and may not be in its lowest form.", "eV": {"r²SCAN+rVV10": 0.68, "CCSD(T) on a cluster": null, "HSE06-D3(BJ)": 0.3, "rev-vdW-DF2": 0.64, "RPBE": 1.06, "ωB97M-V on a cluster": 0.39}, "agreement": "The slab's 3 methods with dispersion agree on the sign, and span 0.38 eV, or 56% of r²SCAN+rVV10's value. RPBE, without dispersion, has the same sign as r²SCAN+rVV10.", "zero_point_term_to_add_eV": {"r²SCAN+rVV10": -0.05}}, {"quantity": "reaction energy before anything leaves", "definition": "The energy of the path's end less that of the reactants apart.", "eV": {"r²SCAN+rVV10": 0.44, "CCSD(T) on a cluster": null, "HSE06-D3(BJ)": 0.03, "rev-vdW-DF2": 0.41, "RPBE": 1.1, "ωB97M-V on a cluster": 0.17}, "agreement": "The slab's 3 methods with dispersion agree on the sign, and span 0.41 eV, or 93% of r²SCAN+rVV10's value. RPBE, without dispersion, has the same sign as r²SCAN+rVV10.", "zero_point_term_to_add_eV": {"r²SCAN+rVV10": -0.01}}, {"quantity": "desorption energy of what leaves", "definition": "The energy of the products apart less that of the path's end. It includes the surface's relaxation afterwards, and no barrier to it was searched for.", "eV": {"r²SCAN+rVV10": 0.24, "CCSD(T) on a cluster": 0.22, "HSE06-D3(BJ)": 0.26, "rev-vdW-DF2": 0.23, "RPBE": -0.03, "ωB97M-V on a cluster": 0.22}, "agreement": "The slab's 3 methods with dispersion agree on the sign, and span 0.03 eV, or 12% of r²SCAN+rVV10's value.", "zero_point_term_to_add_eV": {"r²SCAN+rVV10": -0.04}}], "rate_constants": {"about": "log₁₀ of rates in s⁻¹ over one saddle at one site, by harmonic transition-state theory. Each takes its method's energies, and r²SCAN+rVV10's quantum vibrations of the atoms that the zero-point terms cover, with those under 50 cm⁻¹ raised to that. The spread is that of the methods with dispersion. It isn't the whole error, since tunnelling, other paths, anharmonic motion and the other atoms' entropy are left out. None is given where a barrier is too low for the theory, or from a molecule that the method binds by under 3kT. They haven't been checked against measurements, and aren't rates of growth or etching.", "tables": [{"of": "From the gas over the saddle. It's for a free site and an ideal gas at 1 Torr, and holds while adsorbed molecules mostly desorb again. None is given where they would mostly fill the site.", "rates": [{"celsius": 100, "log10_per_second": {"r²SCAN+rVV10": -14.5, "HSE06-D3(BJ)": -11.0, "rev-vdW-DF2": -14.4, "RPBE": -26.7, "ωB97M-V on a cluster": -14.5}, "spread_in_decades": 3.5}, {"celsius": 200, "log10_per_second": {"r²SCAN+rVV10": -11.2, "HSE06-D3(BJ)": -8.4, "rev-vdW-DF2": -11.1, "RPBE": -20.8, "ωB97M-V on a cluster": -11.2}, "spread_in_decades": 2.8}, {"celsius": 300, "log10_per_second": {"r²SCAN+rVV10": -9.0, "HSE06-D3(BJ)": -6.7, "rev-vdW-DF2": -8.9, "RPBE": -17.0, "ωB97M-V on a cluster": -9.0}, "spread_in_decades": 2.3}, {"celsius": 400, "log10_per_second": {"r²SCAN+rVV10": -7.4, "HSE06-D3(BJ)": -5.5, "rev-vdW-DF2": -7.4, "RPBE": -14.2, "ωB97M-V on a cluster": -7.4}, "spread_in_decades": 1.9}]}, {"of": "From the adsorbed complex over the saddle. The molecule can desorb instead, so this doesn't rank gases by how readily they react.", "rates": [{"celsius": 100, "log10_per_second": {"r²SCAN+rVV10": -6.2, "CCSD(T) on a cluster": null, "HSE06-D3(BJ)": -5.4, "rev-vdW-DF2": -6.0, "RPBE": null, "ωB97M-V on a cluster": -8.1}}, {"celsius": 200, "log10_per_second": {"r²SCAN+rVV10": -2.3, "CCSD(T) on a cluster": null, "HSE06-D3(BJ)": -1.6, "rev-vdW-DF2": -2.1, "RPBE": null, "ωB97M-V on a cluster": -3.8}}, {"celsius": 300, "log10_per_second": {"r²SCAN+rVV10": 0.3, "CCSD(T) on a cluster": null, "HSE06-D3(BJ)": 0.9, "rev-vdW-DF2": 0.4, "RPBE": null, "ωB97M-V on a cluster": -0.9}}, {"celsius": 400, "log10_per_second": {"r²SCAN+rVV10": 2.2, "CCSD(T) on a cluster": null, "HSE06-D3(BJ)": 2.6, "rev-vdW-DF2": 2.2, "RPBE": null, "ωB97M-V on a cluster": 1.1}}]}, {"of": "Backwards from the path's end over the saddle. The molecule can desorb instead, so this doesn't rank gases by how readily they react.", "rates": [{"celsius": 100, "log10_per_second": {"r²SCAN+rVV10": 2.8, "CCSD(T) on a cluster": -0.2, "HSE06-D3(BJ)": 0.8, "rev-vdW-DF2": 2.5, "RPBE": null, "ωB97M-V on a cluster": -0.9}, "spread_in_decades": 3.7}, {"celsius": 200, "log10_per_second": {"r²SCAN+rVV10": 4.6, "CCSD(T) on a cluster": 2.3, "HSE06-D3(BJ)": 3.0, "rev-vdW-DF2": 4.4, "RPBE": null, "ωB97M-V on a cluster": 1.7}, "spread_in_decades": 2.9}, {"celsius": 300, "log10_per_second": {"r²SCAN+rVV10": 5.8, "CCSD(T) on a cluster": 3.9, "HSE06-D3(BJ)": 4.5, "rev-vdW-DF2": 5.6, "RPBE": null, "ωB97M-V on a cluster": 3.4}, "spread_in_decades": 2.4}, {"celsius": 400, "log10_per_second": {"r²SCAN+rVV10": 6.7, "CCSD(T) on a cluster": 5.0, "HSE06-D3(BJ)": 5.5, "rev-vdW-DF2": 6.5, "RPBE": null, "ωB97M-V on a cluster": 4.6}, "spread_in_decades": 2.1}]}]}, "notes": ["A separate search over sites and conformers found no product of this equation alone that lies more than 0.05 eV below this path's.", "CCSD(T) on a cluster gave no energy for the arriving gas. Its T₁ diagnostic of 0.025 is too large for one reference to be trusted."], "states": {"about": "All of these are r²SCAN+rVV10's, unless a key names another method. An atom's number is its place in the cell, and a bonded neighbour is any atom within about 1.3 times the sum of the covalent radii, which at a saddle can be a mere contact. Energies count from the surface before the step, with any arriving gas far away. An imaginary wavenumber is from DFT's curvature along a direction that the optimiser's model gave, so its size is a lower limit. Stiff vibrations are the harmonic ones above 1300 cm⁻¹, of the atoms around the reacting bonds alone. Bader's charges are left out where their basins were doubtful, and on a slab with covalent bonds between like atoms, where their signs can mislead. Löwdin's are on another scale, and are too positive by the electrons that their orbitals miss, as their mean shows. A slab's gap and edges are those of the whole thin slab at its k-points, surface states and underside included, so they aren't the material's own. Those points omit Γ, so they can overstate even the slab's gap, and serve only to compare states. Where a molecule has no bound empty level, its LUMO is a state of its box. The dipole is the whole cell's, and is positive where its positive end is on top.", "in_order": [{"state": "the surface before the step", "is": "a minimum", "lengths_Å": {"Si49–H67": 1.5}, "stiff_vibrations_per_cm": [2141], "bonded_neighbours_Å": {"Si49": "H67 1.50, Si37 2.35, Si40 2.35, Si39 2.35", "H67": "Si49 1.50"}, "loewdin_charges_e": {"Si49": 0.15, "H67": -0.05, "mean of all atoms": 0.04}, "gap_eV": {"r²SCAN+rVV10": 1.42, "HSE06-D3(BJ)": 1.85}, "band_edges_from_the_vacuum_eV": {"r²SCAN+rVV10": {"highest_filled": -5.04, "lowest_empty": -3.62}, "HSE06-D3(BJ)": {"highest_filled": -5.27, "lowest_empty": -3.42}}, "dipole_e_Å": 0.0}, {"state": "the arriving gas", "is": "a molecule of MoO₂Cl₂", "lengths_Å": {"Mo73–Cl76": 2.25}, "bonded_neighbours_Å": {"Mo73": "O74 1.68, O75 1.68, Cl77 2.25, Cl76 2.25", "Cl76": "Mo73 2.25"}, "loewdin_charges_e": {"Mo73": 1.56, "Cl76": -0.27, "mean of all atoms": 0.04}, "homo_lumo_gap_eV": {"r²SCAN+rVV10": 4.18, "HSE06-D3(BJ)": 5.28}}, {"state": "the adsorbed complex", "is": "a minimum off the path, the lowest that was found with the gas whole, which may lie at another site", "energy_eV": -0.3, "lengths_Å": {"Mo73–Cl76": 2.25, "Mo73–H67": 2.74, "Mo73–Si49": 4.16}, "stiff_vibrations_per_cm": [2135], "bonded_neighbours_Å": {"Si49": "H67 1.50, Si39 2.34, Si40 2.35, Si37 2.35", "H67": "Si49 1.50", "Mo73": "O74 1.67, O75 1.68, Cl76 2.25, Cl77 2.25", "Cl76": "Mo73 2.25"}, "loewdin_charges_e": {"Si49": 0.17, "H67": -0.11, "Mo73": 1.55, "Cl76": -0.27, "mean of all atoms": 0.04}, "gap_eV": {"r²SCAN+rVV10": 0.68, "HSE06-D3(BJ)": 1.19}, "dipole_e_Å": -0.12}, {"state": "the path's start", "is": "a minimum", "energy_eV": -0.24, "lengths_Å": {"H67–Cl76": 3.01, "Mo73–Si49": 4.31, "Si49–H67": 1.49, "Mo73–Cl76": 2.25}}, {"state": "the saddle", "is": "a saddle", "energy_eV": 1.16, "lengths_Å": {"H67–Cl76": 1.44, "Mo73–Si49": 2.77, "Si49–H67": 2.03, "Mo73–Cl76": 2.64}, "angles_deg": {"Si49–H67–Cl76": 171, "Mo73–Cl76–H67": 57, "H67–Si49–Mo73": 52, "Cl76–Mo73–Si49": 80}, "imaginary_wavenumber_per_cm": 312, "stiff_vibrations_per_cm": [1372], "bonded_neighbours_Å": {"Si49": "Si37 2.36, Si39 2.36, Si40 2.37, Mo73 2.77", "H67": "Cl76 1.44", "Mo73": "O75 1.68, O74 1.69, Cl77 2.28, Cl76 2.64, Si49 2.77", "Cl76": "H67 1.44, Mo73 2.64"}, "loewdin_charges_e": {"Si49": -0.09, "H67": 0.15, "Mo73": 1.42, "Cl76": -0.18, "mean of all atoms": 0.04}, "gap_eV": {"r²SCAN+rVV10": 1.11, "HSE06-D3(BJ)": 1.68}, "dipole_e_Å": -0.28}, {"state": "the path's end", "is": "a minimum", "energy_eV": 0.44, "lengths_Å": {"H67–Cl76": 1.29, "Mo73–Si49": 2.55, "Si49–H67": 4.63, "Mo73–Cl76": 4.23}, "stiff_vibrations_per_cm": [2749], "bonded_neighbours_Å": {"Si49": "Si40 2.35, Si37 2.36, Si39 2.36, Mo73 2.55", "H67": "Cl76 1.29", "Mo73": "O74 1.68, O75 1.70, Cl77 2.25, Si49 2.55", "Cl76": "H67 1.29"}, "loewdin_charges_e": {"Si49": -0.13, "H67": 0.26, "Mo73": 1.4, "Cl76": -0.22, "mean of all atoms": 0.04}, "gap_eV": {"r²SCAN+rVV10": 0.71, "HSE06-D3(BJ)": 1.23}, "dipole_e_Å": -0.36}, {"state": "the surface after the step", "is": "a minimum", "lengths_Å": {"Mo73–Si49": 2.55}, "bonded_neighbours_Å": {"Si49": "Si39 2.35, Si40 2.35, Si37 2.35, Mo73 2.55", "Mo73": "O74 1.69, O75 1.69, Cl77 2.26, Si49 2.55"}, "loewdin_charges_e": {"Si49": -0.13, "Mo73": 1.4, "mean of all atoms": 0.04}, "gap_eV": {"r²SCAN+rVV10": 0.81, "HSE06-D3(BJ)": 1.35}, "band_edges_from_the_vacuum_eV": {"r²SCAN+rVV10": {"highest_filled": -5.43, "lowest_empty": -4.62}, "HSE06-D3(BJ)": {"highest_filled": -5.68, "lowest_empty": -4.33}}, "dipole_e_Å": -0.24}, {"state": "the leaving gas", "is": "a molecule of HCl", "lengths_Å": {"H67–Cl76": 1.28}, "stiff_vibrations_per_cm": [2971], "bonded_neighbours_Å": {"H67": "Cl76 1.28", "Cl76": "H67 1.28"}, "loewdin_charges_e": {"H67": 0.28, "Cl76": -0.19, "mean of all atoms": 0.05}, "homo_lumo_gap_eV": {"r²SCAN+rVV10": 7.77, "HSE06-D3(BJ)": 8.29}}]}, "structures": {"about": "Positions in Å of the reacting groups and the atoms that hold them, with the vacuum along +z. The slab is periodic in its plane, so two bonded atoms may be printed a cell apart. The minima and saddles are r²SCAN+rVV10's.", "the path's start": "Si37 5.76 5.56 13.78; Si39 7.68 2.21 13.77; Si40 9.61 5.55 13.76; Si49 7.69 4.44 14.51; H67 7.73 4.44 16.00; Mo73 6.38 4.30 18.60; O74 5.71 3.12 17.63; O75 6.07 5.78 17.87; Cl76 8.60 3.97 18.85; Cl77 5.37 4.26 20.61", "the saddle": "Si37 5.75 5.57 13.80; Si39 7.68 2.21 13.82; Si40 9.62 5.55 13.80; Si49 7.68 4.45 14.59; H67 8.77 4.94 16.23; Mo73 6.92 4.33 17.25; O74 5.81 3.22 16.60; O75 6.11 5.79 17.43; Cl76 9.41 5.14 17.50; Cl77 7.38 3.40 19.28", "the path's end": "Si37 5.74 5.55 13.77; Si39 7.69 2.20 13.78; Si40 9.62 5.56 13.78; Si49 7.69 4.44 14.50; H67 9.82 6.56 18.02; Mo73 7.64 4.49 17.05; O74 6.03 4.18 17.41; O75 8.02 6.11 17.40; Cl76 11.07 6.61 18.33; Cl77 9.10 3.04 17.95"}, "run_times": ["search for the step's paths with the learned potential PET-MAD and D3(BJ) (77 atoms): 1,485 s on 16 vCPUs (Intel Xeon).", "first guesses at the step's saddles with the learned potential PET-MAD and D3(BJ) (77 atoms): 95 s on 16 vCPUs (Intel Xeon).", "searches for saddles and their ends with a learned potential, and not DFT, 3 runs (77 atoms): 9 to 114 s each on one shared H100.", "turning groups about their bonds, with no energies: 2 s on 4 vCPUs (Intel Xeon).", "relaxations with a learned potential, and not DFT, 2 runs (75 to 77 atoms): 17 to 27 s each on one shared H100.", "checks of the proposed structures with the learned potential PET-MAD and D3(BJ), 2 runs (77 atoms): 33 to 51 s each on 8 vCPUs (Intel Xeon).", "r²SCAN+rVV10 relaxation in our DFT code, with the learned potential PET-MAD choosing the steps, 9 runs (72 to 77 atoms): 23 to 115 s each on 16 vCPUs (AMD EPYC, Intel Xeon).", "r²SCAN+rVV10 single point in our DFT code, with a search for lower electronic states, 12 runs (72 to 77 atoms): 48 to 267 s each on 16 vCPUs (AMD EPYC, Intel Xeon).", "r²SCAN+rVV10 relaxation of a molecule in our DFT code, with the learned potential PET-MAD choosing the steps, 2 runs (2 to 5 atoms): 17 to 20 s each on 8 vCPUs (AMD EPYC).", "r²SCAN+rVV10 single point of a molecule in our DFT code, with a search for lower electronic states, 2 runs (2 to 5 atoms): 21 to 25 s each on 8 vCPUs (AMD EPYC).", "r²SCAN+rVV10 search for saddles and their ends in our DFT code, with the learned potential PET-MAD choosing the steps (77 atoms): 958 s on 16 vCPUs (AMD EPYC).", "search for the lowest product with the learned potential PET-MAD and D3(BJ) (77 atoms): 223 s on 16 vCPUs (AMD EPYC).", "rev-vdW-DF2 single point of a molecule in our DFT code, with a search for lower electronic states, 2 runs (2 to 5 atoms): 18 to 22 s each on 8 vCPUs (AMD EPYC, Intel Xeon).", "RPBE single point of a molecule in our DFT code, with a search for lower electronic states, 2 runs (2 to 5 atoms): 9 to 13 s each on 8 vCPUs (AMD EPYC, Intel Xeon).", "HSE06-D3(BJ) single point of a molecule in our DFT code, with a search for lower electronic states, 2 runs (2 to 5 atoms): 19 to 24 s each on 8 vCPUs (AMD EPYC).", "rev-vdW-DF2 single point in our DFT code, with a search for lower electronic states (72 atoms): 41 s on 16 vCPUs (AMD EPYC).", "RPBE single point in our DFT code, with a search for lower electronic states (72 atoms): 35 s on 16 vCPUs (AMD EPYC).", "HSE06-D3(BJ) single point in our DFT code, with a search for lower electronic states (72 atoms): 15 s on one H200.", "rev-vdW-DF2 single points on 4 structures in our DFT code, with a search for lower electronic states (77 atoms): 340 s on 16 vCPUs (AMD EPYC).", "RPBE single points on 4 structures in our DFT code, with a search for lower electronic states (77 atoms): 246 s on 16 vCPUs (AMD EPYC).", "HSE06-D3(BJ) single points on 4 structures in our DFT code, with a search for lower electronic states (77 atoms): 75 s on one H100.", "r²SCAN+rVV10 force constants by finite differences in our DFT code, 5 runs (72 to 77 atoms): 204 to 596 s each on 16 vCPUs (AMD EPYC, Intel Xeon).", "r²SCAN+rVV10 force constants by finite differences in our DFT code, 2 runs (2 to 5 atoms): 53 to 70 s each on 8 vCPUs (AMD EPYC).", "single points of a molecule or a capped cluster in HSE06-D3(BJ), ωB97M-V, r²SCAN+rVV10, in a triple-zeta basis, in our DFT code, 7 runs (2 to 19 atoms): 7 to 69 s each on 8 vCPUs (AMD EPYC, Intel Xeon).", "CCSD(T) of a molecule or a capped cluster in a triple-zeta basis, with MP2 in a quadruple-zeta one, in our DFT code, 2 runs (2 to 14 atoms): 9 to 96 s each on 8 vCPUs (AMD EPYC, Intel Xeon).", "CCSD(T) of a molecule or a capped cluster in a triple-zeta basis, with MP2 in a quadruple-zeta one, in our DFT code, 2 runs (5 to 17 atoms): 16 to 106 s each on 16 vCPUs (AMD EPYC).", "CCSD(T) of a molecule or a capped cluster in a triple-zeta basis, with MP2 in a quadruple-zeta one, in our DFT code, 3 runs (19 atoms): 58 to 161 s each on 32 vCPUs (AMD EPYC, Intel Xeon)."]}